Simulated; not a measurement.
{"formula": "MnF2", "space_group": "Pnma", "property": "lattice thermal conductivity", "of": {"temperature_K": 300}, "method": {"name": "the phonons' Boltzmann equation with three-phonon, four-phonon and isotope scattering but none by spins, and wave-like tunnelling between branches, on forces from r²SCAN+U", "program": "The DFT code, phono3py 4.13 and FourPhonon 1.3, with our own scripts for the force constants", "known_error": "In our tests near 300 K, some in PBEsol, crystals that were too anharmonic for this method or had imaginary modes came out at 0.3 to 4 times the measured value."}, "notes": ["The forces are those of the antiferromagnetic state that was calculated, at 0 K. Heat that the spins carry is left out, and so is their scattering of phonons. That scattering would lower the lattice's part, above all where the spins are disordered. In our test at 300 K, MnF₂, MnO and MnTe, and NiO and Fe₂O₃ with a U, came out at 0.7 to 1.4 times their measured conductivities, but Cr₂O₃ at 3.4 times.", "An element's sites are numbered in the order in which the structure lists them.", "Wavevectors q are in the reciprocal axes of the conventional cell.", "The remaining notes are on the crystal's structure and ground state.", "In our tests on five chlorides and bromides, the gap in r²SCAN with a U was up to 1.5 eV too narrow. We have tested no fluoride, whose gap may be several eV too narrow.", "r²SCAN+U can choose the wrong magnetic order, or give one to a crystal that really has none."], "caution": "Some of these results are doubtful; see the notes after them.", "values": {"conductivity_W_per_m_K": null}, "structure": {"cell": {"a": 5.573, "b": 3.464, "c": 6.693}, "sites": [["Mn", "4c", 0.2439, 0.25, 0.1008], ["F", "4c", 0.1376, 0.25, 0.415], ["F", "4c", 0.5077, 0.25, 0.6551]], "relaxed_in": "r²SCAN+U (U = 1.7 eV on Mn)", "starting_structure": "a calculated one from the Materials Cloud three-dimensional crystals database, as copied in the data set Massive Atomic Diversity"}, "ground_state": {"method": "r²SCAN+U", "program": "dft", "energy_above_hull_meV_per_atom": 57, "magnetic_order": "antiferromagnetic"}, "notes_on_the_results": {"notes": ["The conductivity isn't settled, since at 300 K the calculated widths of its phonons are on average 9.9% of their frequencies, and we trust this perturbation theory only up to 8%. The fitted force constants give no imaginary phonon.", "The solution itself came to 2.04 W/(m K), as a mean over directions. That and the figures below may be far off, and count as no values. In our tests, crystals that were too anharmonic mostly came out at 0.4 to 0.9 times their measured conductivities, but CuI at 4 times. The force constants were fitted to the forces in 118 randomly displaced supercells, with Born charges found by perturbation theory with PBEsol+U, on the crystal as relaxed in that, with a U of 3.9 eV on Mn.", "By direction, the solution came to 2.17 W/(m K) along a, 2.27 along b and 1.67 along c.", "The heat capacity is 3.38 MJ/(m³ K). In displacements as large as classical thermal motion's, the cubic forces are 18% of the harmonic ones. The strongest bonds set that figure, which says little of a loosely held atom. Over all the modes, most of which carry little heat, the phonons' widths are on average 9.9% of their frequencies. Four-phonon collisions make 11% of the scattering of those that carry the heat.", "Half of the heat is carried by phonons below 83 cm⁻¹, and nine tenths below 268, in a spectrum that reaches 457. Half is carried by free paths of over 1.9 nm, in modes that hold 2.9% of the heat capacity. Half is carried by phonons that are faster than 2.4 km/s, and half by those that live longer than 0.78 ps. These medians follow whichever modes still carry the heat, so more scattering can raise them.", "By frequency, in steps of 50 cm⁻¹ from zero, the shares of the heat are 26, 32, 14, 10, 6, 5 and 4%, with 3% above 350. By branch, counted from the lowest at each wavevector, the first 6 carry 16, 19, 19, 4, 4 and 3%, and the other 30 together 34%.", "These are the 8 modes with the largest shares of the heat on this mesh of 637 wavevectors, each with its number of equivalent wavevectors, its frequency, speed and lifetime, and their joint share: branch 3 at q = (1/7, 0, 0), ×2, 52 cm⁻¹, 5.9 km/s, 5.8 ps, 3.7%; branch 3 at q = (1/7, 0, 1/7), ×4, 58 cm⁻¹, 5.1 km/s, 3.1 ps, 2.3%; branch 3 at q = (1/7, 1/13, 0), ×4, 64 cm⁻¹, 5.3 km/s, 2.7 ps, 2.1%; branch 3 at q = (0, 1/13, 0), ×2, 36 cm⁻¹, 4.7 km/s, 6.3 ps, 2.1%; branch 2 at q = (0, 0, 1/7), ×2, 18 cm⁻¹, 2.5 km/s, 17 ps, 1.6%; branch 1 at q = (0, 1/13, 0), ×2, 20 cm⁻¹, 2.7 km/s, 14 ps, 1.5%; branch 3 at q = (1/7, 1/13, 1/7), ×8, 68 cm⁻¹, 4.4 km/s, 1.5 ps, 1.4%; branch 2 at q = (1/7, 0, 0), ×2, 27 cm⁻¹, 3.1 km/s, 7.8 ps, 1.3%. The modes nearest Γ also stand for the longer waves that the mesh misses, so their shares, and those of the lowest frequencies, depend on the mesh.", "It would be 8% higher without four-phonon scattering, the same with one isotope of each element, and the same by relaxation times, which treat every collision as resisting the flow. Tunnelling between modes gives 43% of it, or 0.87 W/(m K), which is left out of the shares of the heat above. Our own correction for the longest sound waves, which phono3py's mesh samples poorly, gives 6% of the conductivity. In grains of 100 nm, whose walls scatter every phonon, it is 1.95 W/(m K), or 96% as much. That includes 0.87 W/(m K) of tunnelling, which was calculated again with the walls' scattering added to the modes' widths. Of the heat in those grains, tunnelling aside, half is carried below 89 cm⁻¹ and nine tenths below 277, and the lowest three branches carry 52%. With tunnelling, the conductivity within such a grain is 2.06 W/(m K) along a, 2.18 along b and 1.61 along c. Tunnelling isn't calculated again for the mean values without four-phonon scattering and with one isotope of each element, but is held at 0.87 W/(m K).", "By the fitted force constants, the lowest optical mode at Γ is 69 cm⁻¹, moving the atoms mostly along a, with 63% of its kinetic energy on F (36% on F2 and 27% on F1) and 37% on Mn; and the lowest mode of the waves that double the cell, at q = (0, 0, 1/2), is 48 cm⁻¹, moving the atoms mostly along a, with 52% of its kinetic energy on Mn and 48% on F (25% on F1 and 24% on F2). A mode can be low because its atoms are heavy, so these shares needn't show which atom is held most loosely.", "At 300 K its phonons are strongly damped. Heat then also shifts their frequencies, which is left out, and can change the value by a third or more.", "A separate calculation of its harmonic spectrum, by frozen waves, found no imaginary mode at its own wavevectors.", "The remaining notes are on the crystal's structure and ground state.", "The crystal lies 57 meV per atom above another structure of this formula, a measured one (COD 9007535) in space group P4_2/mnm."]}, "run_times": {"this_property": ["Drawing of randomly displaced supercells: 2 s on 4 vCPUs (Intel Xeon).", "r²SCAN+U single point, 94 runs (spin-polarised): from 5 s (60 atoms, 4 k-points) to 24 s (60 atoms, 8 k-points) on 16 vCPUs (AMD EPYC), summing to 22 min.", "r²SCAN+U single point, 28 runs (spin-polarised): from 12 s (36 atoms, 8 k-points) to 25 s (36 atoms, 2×2×2 k-mesh) on 4 vCPUs (AMD EPYC), summing to 9.3 min.", "PBEsol+U single point, 2 runs (12 atoms, spin-polarised): 9 s (72 k-points) and 20 s (280 k-points) on 4 vCPUs (AMD EPYC).", "PBEsol+U relaxation (12 atoms, 72 k-points, spin-polarised, 6 steps): 15 s on 4 vCPUs (AMD EPYC).", "PBEsol+U single point with band energies, 2 runs (12 atoms, 280 k-points, spin-polarised): 10 s (bands at 21 k-points) and 11 s (bands at 136 k-points) on 16 vCPUs (AMD EPYC).", "PBEsol+U DFPT permittivity and Born charges with their ground state (12 atoms, 72 k-points, further k-points of its own for the field's response, spin-polarised): 26 s on 16 vCPUs (AMD EPYC).", "phono3py and FourPhonon, phonon Boltzmann transport with three-phonon scattering and randomly sampled four-phonon processes, after a fit of force constants to given forces (12 atoms, 637 three-phonon q-points): 3.9 min on 16 vCPUs (AMD EPYC).", "Together these used 7.7 vCPU-hours."]}}